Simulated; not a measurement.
{"formula": "Ba2Hf7O16", "space_group": "R-3", "property": "elastic stiffness", "method": {"name": "r²SCAN, from the stresses under strains of about 1% with the atoms relaxed, at 0 K", "program": "dft", "known_error": "In our tests of r²SCAN on semiconductors and insulators without moments, the bulk modulus was typically 6% from the measured one (167 crystals), and the shear modulus 4%, mostly too high (57)."}, "notes": ["The constants are the independent ones, in Voigt's notation, with x along a and y in the plane of a and b.", "The first three moduli are a polycrystal's, as Hill's means of Reuss's and Voigt's bounds, and they give the sound speeds and the Debye temperature. The hydrostatic bulk modulus is a single crystal's, in the limit of zero pressure. The minimum conductivity is Cahill's estimate of what vibrations alone would carry in the same solid fully disordered, at high temperature, and isn't the crystal's.", "An elastically stable crystal can still have unstable vibrations.", "The values leave out spin–orbit coupling.", "The remaining notes are on the crystal's structure and ground state.", "The gap in r²SCAN is typically 20 to 30% too narrow, by our tests."], "structure": {"cell": {"a": 6.437, "c": 27.028}, "sites": [["Ba", "6c", 0, 0, 0.3339], ["Hf", "3a", 0, 0, 0], ["Hf", "18f", 0.0028, 0.3672, 0.8835], ["O", "6c", 0, 0, 0.2337], ["O", "6c", 0, 0, 0.4328], ["O", "18f", 0.0053, 0.2677, 0.9549], ["O", "18f", 0.0126, 0.285, 0.1373]], "relaxed_in": "r²SCAN", "starting_structure": "a calculated one from the Materials Project"}, "values": {"bulk_modulus_GPa": 197, "shear_modulus_GPa": 90.2, "young_modulus_GPa": 235, "poisson_ratio": 0.3, "elastically_stable": true, "elastic_constants_GPa": {"C11": 298, "C12": 152, "C13": 128, "C33": 360, "C44": 103, "C14": 1.6, "C15": 12.7}, "density_g_per_cm3": 9.14, "hydrostatic_bulk_modulus_GPa": 196, "bulk_modulus_bounds_GPa": [196, 197], "shear_modulus_bounds_GPa": [87.9, 92.5], "universal_anisotropy_index": 0.27, "bulk_over_shear_modulus": 2.18, "young_moduli_along_x_y_z_GPa": [205, 205, 288], "linear_compressibilities_along_x_y_z_per_TPa": [1.79, 1.79, 1.51], "longitudinal_sound_speed_km_per_s": 5.89, "transverse_sound_speed_km_per_s": 3.14, "mean_sound_speed_km_per_s": 3.51, "debye_temperature_K": 445, "minimum_lattice_thermal_conductivity_W_per_m_K": 1.2}, "ground_state": {"method": "r²SCAN", "program": "dft", "energy_above_hull_meV_per_atom": 46, "magnetic_order": "none"}, "run_times": {"this_property": ["r²SCAN relaxation in a fixed cell for the elastic constants, 3 runs (25 atoms, 81 k-points): from 9 s (3 steps) to 2.2 min (5 steps) on 16 vCPUs, summing to 3.3 min.", "r²SCAN relaxation in a fixed cell for the elastic constants, 2 runs (25 atoms, 81 k-points, 5 steps): 4 s each on one H100 GPU.", "Together these used 53 vCPU-minutes and 8 s of an H100."]}}